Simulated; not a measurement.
{"formula": "C7H5MnNO5", "space_group": "P2_1/c", "property": "effective masses", "method": {"name": "r²SCAN+rVV10 without spin–orbit coupling or phonons, as the bare bands' conductivity masses, averaged over each edge's carriers at 300 K", "program": "The DFT code and BoltzTraP2 26.3.1"}, "notes": ["A carrier's mass is the harmonic mean over directions.", "The distance to the next band is the least at one k-point, among the states within 0.1 eV of the edge.", "The moments are held in their order, which a real crystal may have lost at 300 K. Another order, even of nearly the same energy, can halve or double a heavy mass.", "Values are capped at 50 mₑ. A heavier mass is only rough, and the interpolation's noise can make it far too light.", "The remaining notes are on the crystal's structure and ground state.", "Without a U, the gap in r²SCAN+rVV10 of a compound with moments on an open d shell can be several times too narrow.", "r²SCAN+rVV10 can choose the wrong magnetic order, or give one to a crystal that really has none."], "caution": "Some of these results are doubtful; see the notes after them.", "structure": {"cell": {"a": 6.528, "b": 14.673, "c": 9.281, "beta": 123.77}, "sites": [["N", "4e", 0.2255, 0.0897, 0.4657], ["H", "4e", 0.016, 0.654, 0.2669], ["H", "4e", 0.1706, 0.6466, 0.6052], ["H", "4e", 0.2107, 0.5107, 0.43], ["H", "4e", 0.3593, 0.6793, 0.5665], ["H", "4e", 0.4585, 0.013, 0.685], ["Mn", "4e", 0.3896, 0.2196, 0.6141], ["C", "4e", 0.0239, 0.5744, 0.793], ["C", "4e", 0.0449, 0.0883, 0.2965], ["C", "4e", 0.0616, 0.508, 0.2942], ["C", "4e", 0.1, 0.1627, 0.7934], ["C", "4e", 0.2184, 0.5734, 0.9677], ["C", "4e", 0.3094, 0.0098, 0.549], ["C", "4e", 0.3396, 0.66, 0.061], ["O", "4e", 0.1251, 0.1812, 0.9355], ["O", "4e", 0.1734, 0.2117, 0.7208], ["O", "4e", 0.3422, 0.6375, 0.6424], ["O", "4e", 0.364, 0.7205, 0.9725], ["O", "4e", 0.4106, 0.6673, 0.2163]], "relaxed_in": "r²SCAN+rVV10", "starting_structure": "a measured one from the Crystallography Open Database"}, "values": {"electron_mass_mₑ": 11, "electron_masses_by_direction_mₑ": {"at 2° from the normal to the bc plane": 6.2, "at 2° from c": 9.8, "along b": "over 50"}, "electron_density_of_states_mass_mₑ": 8.6, "effective_density_of_conduction_states_at_300_K_per_cm3": 6.4e+20, "distance_to_the_next_conduction_band_of_its_spin_eV": 0.0, "hole_mass_mₑ": 22, "hole_masses_by_direction_mₑ": {"along b": 7.9, "at 19° from the normal to the bc plane": "over 50", "at 19° from c": "over 50"}, "hole_density_of_states_mass_mₑ": 18, "effective_density_of_valence_states_at_300_K_per_cm3": 1.8e+21, "distance_to_the_next_valence_band_of_its_spin_eV": 0.0}, "ground_state": {"method": "r²SCAN+rVV10", "program": "dft", "energy_above_hull_meV_per_atom": 178, "magnetic_order": "antiferromagnetic"}, "notes_on_the_results": {"notes": ["Electrons: 6.20 mₑ at 2° from the normal to the bc plane, 9.84 at 2° from c and 64 along b, with a harmonic mean of 10.8. Their density-of-states mass, with all bands and valleys, is 8.63 mₑ. Two bands of one spin meet at the edge, to within 5 meV.", "Holes: 7.90 mₑ along b, 190 at 19° from the normal to the bc plane and over 440 at 19° from c, with a harmonic mean of 22.4. Their density-of-states mass, with all bands and valleys, is 17.5 mₑ. Two bands of one spin meet at the edge, to within 5 meV.", "The gap of these bands, 1.70 eV, is well under HSE06's, 3.31, so their edges may be other states than the real ones, or have other shapes.", "The magnetic cell is twice as large as the crystal's primitive cell. That folds the bands, so the next band can be the same one, brought from another wavevector.", "A check of the slopes at some points suggests that the interpolation makes the holes about 12% too heavy."], "on_the_method": {"known_error": "We have no test on magnets or on bands as narrow as its electrons' and holes', whose masses depend strongly on the functional, and whose real carriers often hop as small polarons."}}, "run_times": {"this_property": ["r²SCAN+rVV10 single point with band energies, 8 runs (152 atoms, 32 k-points, spin-polarised): from 82 s (bands at 2 k-points) to 11 min (bands at 160 k-points) on 16 vCPUs (AMD EPYC), summing to 52 min.", "BoltzTraP2, band interpolation and Boltzmann transport (152 atoms, 32 bands, 130 irreducible k-points): 4 s on 4 vCPUs (Intel Xeon).", "Together these used 14 vCPU-hours."]}}